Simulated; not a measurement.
{"material": "amorphous SiO₂/largely crystalline HfO₂ with an oxide layer of 75% B and 25% In", "family": "dipole layers between amorphous silica and largely crystalline hafnia", "design": {"dopant": "B", "codopant": "In", "share": 25}, "added_cations_1e14_per_cm2": {"B": 5.44, "In": 1.81}, "method": "Learned potentials made this structure. NEP89 quenched the two films, and PET-MAD relaxed them, and then, with every mass set to 25 u, melted the middle of the stack at 5000 K, held it at 3200 K for 4.5 ps, cooled it to 1400 K in 9 ps and then to 100 K, and relaxed it. r²SCAN at 500 eV (PAW, Γ point, dipole correction) then relaxed it for up to 12 steps, towards 0.12 eV/Å. Atoms tagged 0 stayed where the potentials put them, and those tagged 2 moved as one body. The undoped stacks' and crystalline oxides' values were calculated beforehand in the DFT code, with the same PAW files. A threshold shift is the vacuum step of a blank, which is the same stack with a layer of HfO₂, less this stack's.", "check_against_measurements": "This method missed its check: for six elements, differences between mean shifts were 0.32 V off, where 0.25 was allowed and predicting no change gives 0.44. That supports a large change's direction, and not its size. The other quantities are unchecked. No measured shift was compared for B. No measured shift was compared for In.", "limits": "There is no silicon channel, gate metal or fixed charge, and the layer was put at the interface by hand. The potentials have no explicit long-range electrostatics. PET-MAD's energies favour large dipoles more than r²SCAN's do, so it probably exaggerates differences between layers. The slab's free faces can set its gap. The melt's height is fixed by an assumed volume for each oxide, which the added thickness mostly repeats.", "note": "This is one small glass. Its step scatters from glass to glass by 0.6 to 1.2 V, depending on the layer, so only the mean of many is a prediction. A state's shares are as the DFT code divides it among the atoms, and another division would give other shares.", "zero_of_the_shifts": "The blank only adds HfO₂ to HfO₂, which should shift nothing, yet its vacuum step lies 0.26 ± 0.05 V from that of the stack with no layer, for an unknown cause. So the zero of these shifts is unsure by about that much, and those from the blank were mostly more negative than the measured ones. This layer's mean shift is negative from the blank and positive from the stack with no layer, so the calculation doesn't show which way it moves a threshold.", "threshold_shift_of_all_cells_V": {"mean": -0.153, "standard_error": 0.076, "cells": 126, "mean_from_the_stack_with_no_layer": 0.111}, "r2SCAN": {"vacuum_step_hafnia_less_silica_eV": 0.147, "slab_gap_eV": 3.564, "highest_filled_state_shares": {"O": 0.95, "Si": 0.0, "Hf": 0.05, "B": 0.0, "In": 0.0}, "lowest_empty_state_shares": {"O": 0.6, "Si": 0.1, "Hf": 0.04, "B": 0.02, "In": 0.24}, "threshold_shift_V": -1.562, "largest_force_left_eV_per_angstrom": 0.647, "dopants": {"B": {"effective_coordination_number": 2.96, "oxygen_bond_angstrom": 1.377, "share_of_its_oxygens_on_Si": 0.29, "share_of_its_oxygens_on_Hf": 0.53}, "In": {"effective_coordination_number": 4.84, "oxygen_bond_angstrom": 2.137, "share_of_its_oxygens_on_Si": 0.36, "share_of_its_oxygens_on_Hf": 0.64}}, "Si_O_Si_bridges": 44, "oxygens_on_one_Si": 8, "O_O_bonds": 0}, "structure_from_the_learned_potentials": {"cell_angstrom": [10.5, 10.5, 29.0], "elements": "O O O O O Si Si O Si Si Si O Si Si O O O Si O Si Si O O Si Si Si O O O O O Si O O O O O O O O Si O O O Si O O O O O O O O Si O O O Si Si O Si Si Si O Si O Si O O O O O Hf O O O Hf O Hf O O O O O O O Hf O O O Hf Hf O O O O Hf O O O O O O Hf Hf O Hf O Hf O O Hf O O Hf Hf O O Hf O Hf O Hf O Hf O Hf O O Hf O Hf O O Hf O O O O O O O Hf Hf B O O O In O B O B O B O O In O B O O O B", "tags": "10101100000011110010110100110001001100111010000101011100101101001011011021122222121211221221222121211111111222211122211221121112221212122121121111111111111111111111", "positions_angstrom": [[9.766, 7.48, 10.638], [6.463, 9.793, 5.426], [8.236, 6.281, 12.312], [7.145, 3.904, 5.807], [5.731, 5.856, 13.04], [9.366, 0.811, 9.212], [5.062, 9.721, 6.264], [4.737, 3.018, 6.35], [2.286, 0.317, 6.344], [1.471, 7.931, 7.613], [6.609, 5.971, 8.7], [3.157, 4.156, 8.081], [1.963, 5.42, 11.774], [9.519, 6.04, 11.333], [1.294, 8.184, 9.198], [3.751, 2.023, 11.482], [5.326, 6.929, 8.325], [5.747, 4.28, 6.542], [2.79, 6.714, 12.326], [3.699, 2.698, 7.54], [0.31, 8.69, 10.363], [6.162, 2.544, 11.132], [3.79, 0.089, 5.708], [5.955, 4.73, 14.335], [8.681, 3.822, 6.375], [6.807, 9.943, 8.694], [10.034, 10.063, 10.016], [3.852, 8.735, 11.114], [4.597, 8.189, 6.155], [6.177, 4.528, 8.093], [0.676, 4.201, 8.719], [4.928, 1.738, 10.373], [8.748, 3.639, 7.995], [8.982, 10.395, 5.487], [0.389, 5.533, 12.065], [6.574, 6.021, 10.353], [1.889, 9.407, 7.056], [8.011, 6.479, 7.979], [9.738, 2.23, 9.919], [7.72, 0.678, 9.237], [2.123, 4.278, 9.275], [4.516, 2.015, 8.759], [6.749, 3.559, 13.569], [9.978, 0.842, 7.704], [9.97, 1.032, 6.088], [5.452, 10.163, 7.804], [8.366, 7.775, 5.664], [2.117, 2.978, 10.237], [2.732, 6.909, 7.361], [1.265, 8.881, 11.683], [0.962, 0.732, 5.48], [3.059, 8.702, 13.74], [5.35, 0.195, 10.666], [2.702, 8.394, 12.201], [9.45, 2.54, 5.728], [2.49, 1.681, 7.218], [6.164, 8.138, 12.079], [7.912, 9.303, 6.005], [5.427, 9.088, 10.947], [6.467, 8.773, 9.75], [9.066, 6.73, 6.719], [6.695, 6.582, 11.885], [4.341, 6.862, 7.016], [4.889, 5.607, 6.11], [6.551, 2.197, 12.701], [9.337, 5.275, 6.037], [9.72, 3.718, 9.264], [9.158, 10.113, 13.922], [0.046, 7.358, 7.049], [2.326, 5.574, 10.195], [9.174, 4.835, 10.302], [7.828, 9.237, 7.639], [9.719, 9.431, 22.034], [1.304, 2.917, 16.483], [5.318, 7.837, 18.536], [0.332, 0.681, 21.754], [7.051, 7.681, 23.124], [5.899, 2.431, 23.564], [4.46, 2.429, 22.044], [3.091, 9.422, 23.506], [2.849, 8.932, 17.752], [0.647, 5.931, 23.57], [2.019, 5.614, 14.65], [5.9, 5.934, 23.564], [3.861, 3.483, 17.536], [9.555, 2.46, 19.909], [7.051, 4.182, 23.13], [3.09, 5.926, 23.518], [3.873, 9.5, 20.02], [0.333, 4.179, 21.757], [9.716, 2.431, 22.036], [3.427, 7.664, 19.308], [3.054, 0.679, 21.559], [5.58, 4.179, 21.748], [3.091, 2.422, 23.523], [3.515, 5.956, 17.618], [9.718, 5.931, 22.032], [4.411, 2.54, 19.889], [0.648, 2.428, 23.574], [9.943, 8.036, 17.179], [7.292, 7.353, 17.624], [4.51, 0.8, 17.945], [9.002, 3.51, 17.604], [5.568, 2.427, 17.987], [2.419, 4.508, 16.425], [7.055, 2.128, 19.37], [0.801, 9.262, 18.049], [5.581, 7.677, 21.738], [4.462, 5.927, 22.043], [3.057, 7.667, 21.558], [8.338, 2.435, 23.502], [10.466, 6.279, 18.165], [6.36, 4.579, 18.422], [4.118, 5.873, 20.026], [1.799, 7.676, 23.143], [1.798, 4.176, 23.15], [8.307, 4.181, 21.545], [1.283, 7.471, 19.046], [5.688, 6.152, 17.234], [8.307, 0.685, 21.544], [7.048, 0.682, 23.127], [9.301, 5.611, 19.609], [3.177, 0.836, 19.39], [8.338, 9.432, 23.494], [3.16, 4.198, 19.387], [1.925, 2.572, 19.659], [8.329, 0.427, 19.407], [3.055, 4.169, 21.566], [0.648, 9.429, 23.571], [4.464, 9.427, 22.036], [6.879, 10.372, 14.548], [1.8, 0.677, 23.145], [2.631, 4.019, 12.298], [0.335, 7.682, 21.749], [8.059, 3.97, 19.45], [5.9, 9.431, 23.557], [8.339, 5.935, 23.496], [4.521, 7.607, 15.781], [8.309, 7.679, 21.542], [9.906, 9.72, 19.661], [7.104, 9.48, 18.856], [5.578, 0.681, 21.742], [0.468, 2.499, 18.253], [3.332, 9.264, 15.81], [8.377, 2.308, 17.181], [9.145, 1.185, 17.578], [6.656, 5.459, 15.57], [5.376, 1.378, 13.474], [9.99, 8.817, 15.168], [1.405, 0.65, 18.332], [7.979, 0.24, 13.787], [1.272, 9.58, 15.951], [5.628, 0.453, 14.457], [4.627, 0.104, 15.288], [0.804, 6.199, 15.034], [7.874, 1.259, 12.835], [7.13, 2.238, 16.671], [3.865, 6.553, 14.174], [1.327, 4.656, 18.418], [6.639, 8.291, 18.38], [4.39, 4.576, 14.826], [0.478, 5.676, 16.272], [0.174, 7.117, 14.315], [2.822, 2.983, 11.398]]}, "structure_after_r2SCAN": {"cell_angstrom": [10.5, 10.5, 29.0], "elements": "O O O O O Si Si O Si Si Si O Si Si O O O Si O Si Si O O Si Si Si O O O O O Si O O O O O O O O Si O O O Si O O O O O O O O Si O O O Si Si O Si Si Si O Si O Si O O O O O Hf O O O Hf O Hf O O O O O O O Hf O O O Hf Hf O O O O Hf O O O O O O Hf Hf O Hf O Hf O O Hf O O Hf Hf O O Hf O Hf O Hf O Hf O Hf O O Hf O Hf O O Hf O O O O O O O Hf Hf B O O O In O B O B O B O O In O B O O O B", "tags": "10101100000011110010110100110001001100111010000101011100101101001011011021122222121211221221222121211111111222211122211221121112221212122121121111111111111111111111", "positions_angstrom": [[9.773, 7.504, 10.571], [6.463, 9.793, 5.426], [8.289, 6.367, 12.279], [7.145, 3.904, 5.807], [5.841, 5.818, 12.923], [9.357, 0.827, 9.207], [5.062, 9.721, 6.264], [4.737, 3.018, 6.35], [2.286, 0.317, 6.344], [1.471, 7.931, 7.613], [6.609, 5.971, 8.7], [3.157, 4.156, 8.081], [2.012, 5.516, 11.782], [9.574, 6.088, 11.321], [1.303, 8.209, 9.182], [3.95, 2.256, 11.456], [5.326, 6.929, 8.325], [5.747, 4.28, 6.542], [2.863, 6.821, 12.242], [3.699, 2.698, 7.54], [0.312, 8.719, 10.338], [6.41, 2.441, 11.053], [3.79, 0.089, 5.708], [6.192, 4.728, 14.203], [8.681, 3.822, 6.375], [6.807, 9.943, 8.694], [10.017, 10.076, 9.994], [3.832, 8.767, 10.941], [4.597, 8.189, 6.155], [6.177, 4.528, 8.093], [0.676, 4.201, 8.719], [5.049, 1.786, 10.355], [8.748, 3.639, 7.995], [8.982, 10.395, 5.487], [0.44, 5.661, 12.095], [6.622, 6.02, 10.326], [1.889, 9.407, 7.056], [8.011, 6.479, 7.979], [9.726, 2.241, 9.917], [7.717, 0.688, 9.208], [2.123, 4.279, 9.288], [4.516, 2.015, 8.759], [6.948, 3.53, 13.449], [9.978, 0.842, 7.704], [9.97, 1.032, 6.088], [5.452, 10.163, 7.804], [8.366, 7.775, 5.664], [2.14, 3.011, 10.289], [2.732, 6.909, 7.361], [1.264, 8.929, 11.637], [0.962, 0.732, 5.48], [3.195, 8.892, 13.567], [5.342, 0.212, 10.625], [2.73, 8.486, 12.108], [9.45, 2.54, 5.728], [2.49, 1.681, 7.218], [6.104, 8.132, 12.042], [7.912, 9.303, 6.005], [5.405, 9.11, 10.902], [6.492, 8.776, 9.751], [9.066, 6.73, 6.719], [6.757, 6.627, 11.828], [4.341, 6.862, 7.016], [4.889, 5.607, 6.11], [6.773, 2.117, 12.647], [9.337, 5.275, 6.037], [9.722, 3.729, 9.271], [9.122, 9.973, 14.353], [0.046, 7.358, 7.049], [2.313, 5.598, 10.176], [9.226, 4.85, 10.327], [7.828, 9.237, 7.639], [10.572, 9.598, 21.992], [2.152, 3.055, 16.482], [6.322, 8.003, 18.399], [1.185, 0.848, 21.712], [7.904, 7.848, 23.083], [6.752, 2.598, 23.522], [5.313, 2.596, 22.003], [3.944, 9.59, 23.465], [3.59, 9.143, 17.672], [1.5, 6.098, 23.528], [2.392, 5.827, 14.61], [6.753, 6.101, 23.522], [4.757, 3.778, 17.5], [10.39, 2.617, 19.871], [7.904, 4.349, 23.088], [3.943, 6.093, 23.476], [4.818, 9.661, 19.934], [1.186, 4.346, 21.716], [10.569, 2.598, 21.995], [4.342, 7.866, 19.195], [3.907, 0.846, 21.517], [6.433, 4.346, 21.706], [3.944, 2.589, 23.481], [4.411, 6.266, 17.433], [10.571, 6.098, 21.991], [5.288, 2.694, 19.836], [1.5, 2.596, 23.532], [10.524, 8.002, 17.645], [7.885, 8.007, 16.746], [5.382, 1.02, 17.87], [9.886, 3.722, 17.611], [6.404, 2.631, 17.923], [3.157, 4.683, 16.366], [7.88, 2.368, 19.337], [1.509, 9.378, 18.128], [6.434, 7.844, 21.697], [5.315, 6.094, 22.002], [3.91, 7.834, 21.516], [9.191, 2.602, 23.46], [11.41, 6.376, 18.377], [7.304, 4.937, 18.319], [4.967, 6.056, 19.931], [2.652, 7.844, 23.102], [2.651, 4.343, 23.108], [9.16, 4.348, 21.503], [2.23, 7.65, 19.11], [6.416, 6.343, 17.105], [9.16, 0.852, 21.503], [7.901, 0.849, 23.086], [10.164, 5.759, 19.732], [4.044, 0.962, 19.313], [9.191, 9.599, 23.453], [4.032, 4.32, 19.401], [2.812, 2.67, 19.626], [9.142, 0.665, 19.361], [3.908, 4.336, 21.524], [1.501, 9.596, 23.529], [5.317, 9.594, 21.994], [6.86, 10.58, 14.798], [2.653, 0.844, 23.104], [2.694, 4.129, 12.301], [1.188, 7.849, 21.708], [8.89, 4.174, 19.428], [6.753, 9.598, 23.516], [9.192, 6.102, 23.455], [4.896, 7.89, 15.437], [9.162, 7.846, 21.5], [10.672, 9.935, 19.687], [7.994, 9.786, 18.486], [6.431, 0.848, 21.701], [1.33, 2.62, 18.254], [3.551, 9.374, 15.664], [9.247, 2.537, 17.161], [10.001, 1.4, 17.554], [6.971, 5.474, 15.362], [5.502, 1.376, 13.328], [9.842, 8.649, 15.722], [2.219, 0.76, 18.321], [8.043, 0.218, 14.065], [1.512, 9.472, 16.09], [5.645, 0.636, 14.483], [4.553, 0.479, 15.261], [1.211, 6.343, 15.183], [8.044, 1.138, 12.972], [8.002, 2.484, 16.648], [4.16, 6.731, 13.999], [2.269, 4.78, 18.463], [7.446, 8.696, 17.887], [4.658, 4.584, 14.712], [1.22, 5.816, 16.468], [0.308, 7.156, 14.641], [2.918, 3.103, 11.407]]}, "run_times": ["melt and quench of 2 cells with the learned potential PET-MAD, 64 runs (164 atoms): 2,029 to 5,369 s each on 4 vCPUs (AMD EPYC, Intel Xeon).", "r²SCAN relaxation, 127 runs (164 atoms): 110 to 740 s each on 16 vCPUs (AMD EPYC, Intel Xeon).", "HSE06 single point, 4 runs (164 atoms): 589 to 679 s each on 16 vCPUs (AMD EPYC)."]}